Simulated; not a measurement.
{"formula": "HgCl", "space_group": "I4/mmm", "property": "the optical frequencies, with the atoms that move in each", "method": {"name": "lattice dynamics at Γ, starting from the crystal as relaxed in r²SCAN+D4", "program": "our DFT code", "run_in": "r²SCAN+D4", "as_run": ["Our DFT code calculated the vibrations at Γ from displacements in r²SCAN+D4, for the relaxed crystal."], "in_general": "The harmonic frequencies at the zone centre of the primitive cell are calculated in the ground state's own method and magnetic order, for a metal or an insulator. They leave out the longitudinal shift, anharmonicity and the rest of the zone, so they can't show that a crystal is stable. Against 15 or more crystals' measurements, r²SCAN's and HSE06's highest frequency was typically 2 or 3% off, more if soft. Our DFT code gives the force constants, or VASP the forces on displaced atoms, from which our own scripts take them. The scripts impose the crystal's symmetry and the acoustic sum rule, and find the modes."}, "notes": ["Our DFT code calculated the vibrations at Γ from displacements in r²SCAN+D4, for the relaxed crystal."], "values": {"lowest_optical_vibration_at_Γ_in_cm⁻¹": 41, "highest_vibration_at_Γ_without_the_longitudinal_shift_in_cm⁻¹": 268}, "structure": {"cell": {"a": 4.465, "c": 11.014}, "sites": [["Hg", "4e", 0, 0, 0.1162], ["Cl", "4e", 0, 0, 0.3383]], "relaxed_in": "r²SCAN+D4", "starting_structure": "a measured one from the Crystallography Open Database"}, "notes_on_the_results": {"notes": ["Optical vibrations at Γ in cm⁻¹, each with the element that has the largest share of its kinetic energy: 41 (×2, 99% Hg), 72 (×2, 85% Cl), 137 (×2, 99% Cl), 161 (71% Hg), 228 (85% Cl), 268 (71% Cl). In a polar crystal these are the transverse frequencies.", "Each element's frequency in cm⁻¹, if one of its atoms moved in every primitive cell, all in step, with the other atoms held, as a root mean square over sites and directions: Hg 93 and Cl 157. The root mean square of all the frequencies at Γ, with the three acoustic ones as zero, is 129 cm⁻¹."]}, "run_times": {"this_calculation": ["Our DFT code, r²SCAN+D4 finite-difference Γ-point phonons with their ground state (4 atoms, 75 k-points): 40 s on 4 vCPUs (Intel Xeon)."]}}